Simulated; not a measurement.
{"formula": "Ba2SiO4", "space_group": "P2_1/m", "property": "band gap under pressure", "method": {"name": "r²SCAN, from cells of slightly less and more volume with the shape and atoms relaxed, at 0 K", "program": "dft", "known_error": "In our tests of r²SCAN on nine mostly stiff crystals without moments, the gap's dE/d ln V was on average 1.0 eV from the measured one and its dE/dP 7 meV per GPa, though a soft crystal's error per GPa can be many times that."}, "notes": ["The remaining notes are on the crystal's structure and ground state.", "The gap in r²SCAN is typically 20 to 30% too narrow, by our tests."], "caution": "The crystal's structure or ground state is in some doubt; see the notes after the results.", "values": {"gap_slope_with_pressure_meV_per_GPa": 246, "gap_slope_with_log_volume_eV": -6.9, "least_direct_gap_slope_with_log_volume_eV": -7.41, "hydrostatic_bulk_modulus_GPa": 28.0}, "structure": {"cell": {"a": 5.804, "b": 5.738, "c": 7.736, "beta": 105.3}, "sites": [["Ba", "2e", 0.2107, 0.25, 0.0234], ["Ba", "2e", 0.2763, 0.25, 0.5464], ["Si", "2e", 0.7784, 0.25, 0.2194], ["O", "2e", 0.5723, 0.25, 0.3294], ["O", "2e", 0.6633, 0.25, 1.002], ["O", "4f", 0.0479, 0.522, 0.7272]], "relaxed_in": "r²SCAN", "starting_structure": "a calculated one from the Open Quantum Materials Database"}, "ground_state": {"method": "r²SCAN", "program": "dft", "energy_above_hull_meV_per_atom": 74, "band_gap_eV": 5.19, "magnetic_order": "none"}, "notes_on_the_results": {"notes": ["With 2% less and more volume (steps of 0.02 in ln V), and the shape and atoms relaxed, the pressure changes by +0.53 and −0.59 GPa, which is a bulk modulus of 28.0 GPa. Each 1% of volume changes a by 0.35%, b by −0.03% and c by 0.39%, and the angles too.", "The r²SCAN gap changes by +132 meV when squeezed and by −144 meV when stretched, so dE/d ln V is −6.90 eV and dE/dP is 246.0 meV per GPa.", "The least direct gap changes by +148 meV when squeezed and by −148 meV when stretched, so its dE/d ln V is −7.41 eV and its dE/dP is 264.3 meV per GPa.", "The remaining notes are on the crystal's structure and ground state.", "The crystal lies 74 meV per atom above another structure of this formula, one from the Materials Project in space group Pnma."]}, "run_times": {"this_property": ["r²SCAN relaxation in a fixed cell, 9 runs (14 atoms, 160 k-points): from 12 s to 20 s (both of those: 5 steps) on 16 vCPUs (AMD EPYC), summing to 2.2 min.", "r²SCAN single point with band energies, 3 runs (14 atoms, 36 k-points): from 7 s (bands at 63 k-points) to 8 s (bands at 60 k-points) on 16 vCPUs (AMD EPYC), summing to 23 s.", "Together these used 42 vCPU-minutes."]}}